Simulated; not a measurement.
{"material": "amorphous Mo₅₈Ti₁₆P₁₄Nb₁₂", "nominal_atomic_percent": {"Mo": 58.0, "Nb": 12.0, "P": 14.0, "Ti": 16.0}, "how_its_cells_were_made": "The learned potential PET-MAD-S 1.6 cooled 6 melts of about 100 atoms (starting temperature 2500 to 2600 K) at 28 to 29 K/ps, with its pressure corrected to DFT's, to 45% of their starting temperature, and then to 300 K in a few ps. VASP, in r²SCAN at one k-point, without spin, then relaxed each glass's atoms and volume at 0 K. So fast a quench leaves more disorder than a real glass has, and the composition may really crystallise or unmix.", "cell": "Number 5 of 6. One cell's values scatter about the glass's.", "atoms_in_the_cell": {"Mo": 58, "Nb": 12, "P": 14, "Ti": 16}, "structure": {"method": "A learned potential's quench, relaxed in r²SCAN by VASP.", "cubic_cell_side_angstrom": 11.672, "positions_angstrom": {"Mo": [[4.17, 6.38, 7.6], [4.59, 11.28, 4.15], [11.0, 6.05, 0.44], [4.9, 9.05, 6.21], [9.92, 7.94, 1.96], [9.21, 9.83, 3.67], [1.33, 11.38, 0.07], [0.65, 8.51, 3.92], [5.91, 4.51, 6.4], [9.45, 10.58, 6.81], [3.14, 4.61, 10.03], [11.23, 4.39, 2.52], [5.47, 1.63, 0.12], [5.43, 10.89, 1.36], [5.44, 4.73, 3.49], [9.32, 4.05, 11.46], [2.33, 6.47, 0.4], [3.09, 10.06, 2.11], [7.03, 3.3, 1.18], [2.53, 7.43, 5.76], [7.46, 8.29, 9.93], [7.83, 8.38, 5.58], [11.66, 1.93, 4.33], [7.58, 7.28, 2.92], [3.14, 1.08, 1.61], [6.28, 1.59, 7.01], [7.36, 3.18, 4.19], [7.2, 9.74, 7.95], [2.94, 6.24, 3.13], [10.04, 6.77, 4.44], [1.8, 5.32, 7.7], [0.99, 2.64, 8.55], [8.35, 3.28, 6.93], [0.41, 4.5, 10.23], [8.0, 5.65, 5.46], [2.38, 0.88, 4.16], [8.55, 1.1, 11.24], [7.0, 10.85, 5.71], [10.08, 8.36, 10.85], [8.6, 5.07, 2.5], [7.99, 5.27, 8.78], [0.62, 1.66, 1.8], [6.61, 7.04, 7.64], [3.83, 3.04, 7.96], [9.87, 3.04, 9.16], [9.32, 10.38, 9.68], [1.56, 3.96, 0.95], [2.27, 11.43, 9.01], [3.99, 11.17, 10.86], [10.24, 11.05, 0.65], [5.13, 2.15, 2.79], [0.69, 10.85, 2.76], [2.36, 10.18, 5.38], [4.8, 8.91, 9.04], [1.51, 3.37, 5.96], [10.73, 1.9, 6.87], [11.28, 0.37, 9.24], [10.8, 5.02, 7.42]], "Nb": [[4.5, 11.27, 7.5], [8.41, 0.83, 8.29], [5.37, 6.47, 10.63], [9.55, 7.6, 7.7], [2.6, 3.53, 3.35], [6.2, 9.39, 3.47], [7.58, 0.44, 2.3], [5.37, 6.91, 4.89], [4.84, 7.6, 1.71], [9.49, 2.42, 2.2], [2.43, 2.07, 10.78], [6.91, 2.87, 9.77]], "P": [[3.52, 4.97, 5.43], [5.6, 9.08, 11.37], [3.71, 8.6, 3.92], [10.03, 5.96, 9.79], [0.54, 9.71, 10.14], [5.49, 4.73, 8.86], [10.2, 0.24, 3.04], [6.3, 5.63, 1.3], [3.07, 7.04, 9.68], [0.42, 7.22, 7.11], [10.45, 8.84, 5.53], [4.73, 1.37, 9.38], [6.4, 1.11, 4.58], [0.61, 6.62, 2.41]], "Ti": [[1.73, 0.82, 6.75], [0.53, 8.7, 0.87], [11.41, 11.12, 5.18], [4.22, 4.22, 0.86], [8.91, 1.13, 5.05], [10.1, 3.9, 4.87], [8.18, 6.46, 11.65], [2.44, 8.8, 8.05], [0.02, 9.71, 7.67], [6.56, 11.25, 10.12], [4.34, 2.47, 5.38], [0.78, 5.63, 4.89], [0.57, 7.17, 9.66], [2.95, 8.86, 11.22], [11.13, 2.16, 11.32], [7.94, 9.51, 0.76]]}}, "density": {"method": "The volume that VASP's r²SCAN gave after the learned potential's quench.", "known_error": "Against 31 measured amorphous metals it was 3% high on average, and its root-mean-square error in a change was 9%.", "g_per_cm3": 8.23}, "resistivity": {"method": "Calculated by the Kubo–Greenwood formula, in r²SCAN without spin, by our plane-wave PAW DFT code, at 500 eV on a shifted 3×3×3 mesh. The formula's delta function is broadened to a half-width of 0.1 eV at 1/e of its height. The conductivity is averaged over the axes. The structure is VASP's relaxed one, with no thermal motion, so the temperature enters only by the Fermi function. Spin–orbit coupling, localisation beyond the cell, and a real sample's impurities, voids and surfaces are left out.", "known_error": "It narrowly missed our bar on 93 measured amorphous metals with under 40% of Mn, Fe and Co. It was about 10% low on average, and the root-mean-square error of the logarithm was 26% (32% among films), against 53% for one constant. By a split made afterwards, the 71 that are based on transition metals give 21% against 28%, with 83% of clearly different pairs in the right order, where our bar is 85%. All ten that measure over 300 µΩ cm came out at 0.4 to 0.7 of that. Only one of the 93 held nitrogen, and none was a boride or phosphide of an early transition metal.", "cautions": ["Some of these results are doubtful; see the notes after them."], "at_300_k_microohm_cm": 146.0, "at_other_broadenings_microohm_cm": {"0.05 eV": 156.0, "0.2 eV": 136.0, "0.4 eV": 130.0}, "notes_on_the_results": {"cautions": ["In this cell, the program found no broadening at which the conductivity is level at 300 K.", "Among the checked alloys that were calculated at 100 to 200 µΩ cm, one constant did as well as this method (22%), so a small difference from another such alloy may not be real."]}}, "density_of_states": {"method": "Our sums over the same levels, in r²SCAN without spin, by our plane-wave PAW DFT code, each broadened by exp(−x²/s²) with s = 0.15 eV, and counting both spins.", "known_error": "It wasn't checked against measurements. A measured Sommerfeld coefficient is larger than the bare one, by the electrons' coupling to vibrations and spins.", "at_the_fermi_level_per_ev_and_atom": 0.75}, "run_times": ["r²SCAN ground state and Kubo–Greenwood sums in our DFT code (100 atoms): 258 s on 16 vCPUs (AMD EPYC)."]}